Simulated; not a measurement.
{"formula": "La3Ni2Zn2", "space_group": "C2/m", "property": "orbital make-up of the electronic states", "method": {"name": "r²SCAN, with Löwdin's projections of the states", "program": "our DFT code", "known_error": "In our tests on 61 crystals, our DFT code and VASP agreed within 0.05 eV on a centre and 1 point on a share nine times in ten, but another choice of orbitals often changes a share by 10 to 60% of itself, and typically moves a centre by 0.1 eV, or by 0.3 for an early metal's d and 0.7 for a metal's p."}, "notes": ["Our DFT code projects the states on free atoms' orbitals, made orthogonal by Löwdin's method, and our own script averages over energy, so counts and shares are approximate.", "A shell's centre is the mean energy of the middle 80% of its filled states, over all its element's atoms, and its marks are the means around their 10% and 90% points. Its count includes its share of the bonds, so a formally empty shell has one too.", "In our tests against measurement (in arXiv:1505.05245 and arXiv:2007.11150), r²SCAN put the d states of Zn and Cd 1.6 to 3.2 eV too high.", "Energies are from the Fermi level, and states are counted down to −12 eV, or −17 for La 5d and Zn 3d. A shell may have gaps between its marks, so its centre is a mean and needn't be a level. Weight in a distant band can pull a mark far out, and the centre too.", "Densities of states are of both spins, and are converged to about 5%, except beside narrow peaks and in dips. Those at the Fermi level are averaged over about 0.1 eV, so beside a steep edge they take in its tail.", "The rest of the states lies in shells that aren't named, such as most elements' outer s, or in no orbital, as between the atoms. Most metals' empty p shells aren't projected on, so their neighbours' counts and shares take in part of that weight.", "The d shell of La is wide enough to take in part of the neighbours' states, so its weight in the filled states and at the Fermi level can be too high.", "The f shell of La is empty in the free atom, so its count is mixed in from other states, and its weight in the filled states and at the Fermi level depends much on the projection."], "structure": {"cell": {"a": 11.224, "b": 3.961, "c": 7.877, "beta": 109.42}, "sites": [["La", "2a", 0, 0, 0], ["La", "4i", 0.1934, 0, 0.6777], ["Ni", "4i", 0.3153, 0, 0.075], ["Zn", "4i", 0.4772, 0, 0.66]], "relaxed_in": "r²SCAN", "starting_structure": "a calculated one from the Alexandria database"}, "values": {"filled_shells": {"La 5d": {"electrons_per_atom": 2.5, "centre_eV": -1.84, "lower_mark_eV": -4.3, "upper_mark_eV": -0.2}, "La 4f": {"electrons_per_atom": 0.2, "centre_eV": -1.45, "lower_mark_eV": -3.4, "upper_mark_eV": -0.2}, "Ni 3d": {"electrons_per_atom": 8.9, "centre_eV": -1.92, "lower_mark_eV": -2.6, "upper_mark_eV": -1.1}, "Zn 3d": {"electrons_per_atom": 9.9, "centre_eV": -7.33, "lower_mark_eV": -7.5, "upper_mark_eV": -7.2}}, "states_at_the_fermi_level_per_eV_per_atom": 0.94, "mean_states_per_eV_per_atom_in_ranges_from_the_fermi_level": {"−1.5 to 0 eV": 1.02, "−0.3 to 0 eV": 0.85, "0 to 0.3 eV": 0.93, "0 to 1.5 eV": 1.0}, "shares_at_the_fermi_level_percent": {"La 5d": 57, "Ni 3d": 14, "La 4f": 6, "the rest": 23}, "states_at_the_fermi_level_per_eV_per_atom_of_its_element": {"La 5d": 1.26, "La 4f": 0.12, "Ni 3d": 0.47, "Zn 3d": 0.012}}, "ground_state": {"method": "r²SCAN", "program": "our DFT code", "energy_above_hull_meV_per_atom": 11, "magnetic_order": "none"}, "notes_on_the_results": {"notes": ["Within 1.5 eV of the Fermi level the density of states, per eV and atom and averaged over about 0.1 eV, is highest (2.23) at −1.45 eV. It stays above half of that from −2.73 to −1.12 eV, which reaches beyond those 1.5 eV. Within 1.5 eV of the Fermi level it is lowest (0.61) at −0.75 eV."]}, "run_times": {"this_property": ["Our DFT code, r²SCAN single point with density of states (7 atoms, 500 k-points, 2,916-point k-mesh for the density of states): 45 s on 16 vCPUs (AMD EPYC)."]}}